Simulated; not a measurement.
{"material": "amorphous Ga₀.₇Y₀.₃O₁.₅ on GaN", "family": "amorphous insulators on GaN and silicon carbide", "design": {"channel": "GaN", "host": "Ga", "guest": "Y", "share": 0.3, "nitrogen": 0}, "what": "one periodic stack of amorphous Ga₀.₇Y₀.₃O₁.₅ and GaN(0001), with two interfaces", "formula": "Ga155Y15H18N120O84", "method": "Quenched from the melt with the learned potential PET-MAD, and partly relaxed in r²SCAN with the channel's inner planes held. The barriers use this stack's line-up, HSE06 edges for the channel, and dielectric-dependent PBE0 edges for the vibrating glass. The channel is two mirrored halves, whose backs are capped with hydrogen and face each other across a gap.", "check_against_measurements": {"summary": "Barriers for holes were compared with 18 photoemission values from three groups, mostly of simple oxides on GaN. A change of insulator within one group's values was 0.63 eV off, against 1.03 eV for predicting no change, but among the metal oxides alone it was hardly better than predicting no change. Barriers for electrons failed the same check (1.6 eV off, no better than no change), and oxynitrides, the interface's own dipole and the other properties are unchecked.", "properties": {"barrier for holes": {"bar": "missed, with an error in a change of 0.63 eV, where 0.5 was allowed and predicting no change gives 1.03", "least_change_taken_as_resolved": "0.65 eV"}}, "failed": {"barrier for electrons": "an error in a change of 1.63 eV, against a bar of 0.50 and 1.60 for predicting no change"}}, "known_limit": "Against 12 measured cases on GaN and SiC, ten of this method's conduction edges were within about 0.8 eV, as often high as low. MgO's was about 3 eV too low, and that of an oxide of Al and Ti 1.5 eV too high. So a change in the barrier for electrons between insulators was no better than predicting none.", "caveats": ["By our own rule, a cell is partly crystallised if its cations' strongest Bragg peak is over half a perfect crystal's. Glassy ones have 0.15 to 0.4 of it, and some lie between.", "The hybrid's gaps of these glasses can miss those of real films by about 2 eV either way. Silica's is 9.9 eV against a measured 8.9 (Afanas'ev and Stesmans, 2000), and MgO's barriers on GaN are 2.3 eV for holes and 0.1 for electrons, against a measured 1.2 and 2.8 (Supardan and colleagues, 2019)."], "against_photoemission": "This very pair wasn't compared. In the check's Ga₂O₃ on GaN, the insulator's conduction edge over the channel's valence edge is 0.38 eV below one group's measured value, and the barrier for holes is within 0.1 eV of one group's measured value. This design may miss by another amount.", "quench_ps": 13.8, "partly_crystallised": false, "strongest_bragg_peak_of_the_cations": 0.193, "barriers_ev": {"electrons": 0.564, "holes": 1.492}, "r2scan_gap_at_one_k_point_ev": 2.402, "largest_force_left_ev_angstrom": 0.084, "structure_from_learned_potential": {"lattice_angstrom": [[9.567, 5.524, 0.0], [-9.567, 5.524, 0.0], [0.0, 0.0, 46.974]], "sites_fractional": [["Ga", 0.0054, 0.5032, 0.5993], ["Ga", 0.1698, 0.8373, 0.5957], ["Ga", 0.0083, 0.0041, 0.5959], ["Ga", 0.1681, 0.336, 0.5963], ["Ga", 0.3382, 0.6736, 0.5967], ["Ga", 0.3366, 0.1726, 0.596], ["Ga", 0.4979, 0.4989, 0.5966], ["Ga", 0.6701, 0.8339, 0.5984], ["Ga", 0.5057, 0.0033, 0.5968], ["Ga", 0.6702, 0.3346, 0.5982], ["Ga", 0.8326, 0.6667, 0.5984], ["Ga", 0.8337, 0.1667, 0.5968], ["N", 0.169, 0.6691, 0.5833], ["N", 0.3386, 0.0049, 0.5834], ["N", 0.1696, 0.1717, 0.582], ["N", 0.3352, 0.5049, 0.5831], ["N", 0.5066, 0.8367, 0.5837], ["N", 0.5051, 0.3371, 0.5833], ["N", 0.6666, 0.6665, 0.5843], ["N", 0.8361, 0.9999, 0.584], ["N", 0.6695, 0.168, 0.5829], ["N", 0.8387, 0.5032, 0.5848], ["N", 0.9995, 0.8322, 0.5835], ["N", 0.9995, 0.335, 0.5843], ["Ga", 0.1665, 0.6663, 0.5421], ["Ga", 0.3344, 0.0008, 0.5419], ["Ga", 0.1669, 0.1674, 0.5413], ["Ga", 0.3337, 0.5008, 0.5419], ["Ga", 0.5012, 0.8337, 0.5421], ["Ga", 0.5012, 0.3339, 0.542], ["Ga", 0.6669, 0.6668, 0.5424], ["Ga", 0.8333, 0.9998, 0.5423], ["Ga", 0.6669, 0.167, 0.5419], ["Ga", 0.8344, 0.5004, 0.5429], ["Ga", 0.9994, 0.8326, 0.542], ["Ga", 0.9997, 0.3339, 0.5424], ["N", 0.0, 0.5, 0.5284], ["N", 0.1667, 0.8333, 0.5284], ["N", 0.0, 0.0, 0.5284], ["N", 0.1667, 0.3333, 0.5284], ["N", 0.3333, 0.6667, 0.5284], ["N", 0.3333, 0.1667, 0.5284], ["N", 0.5, 0.5, 0.5284], ["N", 0.6667, 0.8333, 0.5284], ["N", 0.5, 0.0, 0.5284], ["N", 0.6667, 0.3333, 0.5284], ["N", 0.8333, 0.6667, 0.5284], ["N", 0.8333, 0.1667, 0.5284], ["Ga", 0.0, 0.5, 0.4867], ["Ga", 0.1667, 0.8333, 0.4867], ["Ga", 0.0, 0.0, 0.4867], ["Ga", 0.1667, 0.3333, 0.4867], ["Ga", 0.3333, 0.6667, 0.4867], ["Ga", 0.3333, 0.1667, 0.4867], ["Ga", 0.5, 0.5, 0.4867], ["Ga", 0.6667, 0.8333, 0.4867], ["Ga", 0.5, 0.0, 0.4867], ["Ga", 0.6667, 0.3333, 0.4867], ["Ga", 0.8333, 0.6667, 0.4867], ["Ga", 0.8333, 0.1667, 0.4867], ["N", 0.1667, 0.6667, 0.4731], ["N", 0.3333, 1.0, 0.4731], ["N", 0.1667, 0.1667, 0.4731], ["N", 0.3333, 0.5, 0.4731], ["N", 0.5, 0.8333, 0.4731], ["N", 0.5, 0.3333, 0.4731], ["N", 0.6667, 0.6667, 0.4731], ["N", 0.8333, 1.0, 0.4731], ["N", 0.6667, 0.1667, 0.4731], ["N", 0.8333, 0.5, 0.4731], ["N", 0.0, 0.8333, 0.4731], ["N", 1.0, 0.3333, 0.4731], ["Ga", 0.1667, 0.6667, 0.4314], ["Ga", 0.3333, 1.0, 0.4314], ["Ga", 0.1667, 0.1667, 0.4314], ["Ga", 0.3333, 0.5, 0.4314], ["Ga", 0.5, 0.8333, 0.4314], ["Ga", 0.5, 0.3333, 0.4314], ["Ga", 0.6667, 0.6667, 0.4314], ["Ga", 0.8333, 1.0, 0.4314], ["Ga", 0.6667, 0.1667, 0.4314], ["Ga", 0.8333, 0.5, 0.4314], ["Ga", 0.0, 0.8333, 0.4314], ["Ga", 1.0, 0.3333, 0.4314], ["N", 0.0, 0.5, 0.4178], ["N", 0.1667, 0.8333, 0.4178], ["N", 0.0, 0.0, 0.4178], ["N", 0.1667, 0.3333, 0.4178], ["N", 0.3333, 0.6667, 0.4178], ["N", 0.3333, 0.1667, 0.4178], ["N", 0.5, 0.5, 0.4178], ["N", 0.6667, 0.8333, 0.4178], ["N", 0.5, 0.0, 0.4178], ["N", 0.6667, 0.3333, 0.4178], ["N", 0.8333, 0.6667, 0.4178], ["N", 0.8333, 0.1667, 0.4178], ["Ga", 0.0, 0.5, 0.3761], ["Ga", 0.1667, 0.8333, 0.3761], ["Ga", 0.0, 0.0, 0.3761], ["Ga", 0.1667, 0.3333, 0.3761], ["Ga", 0.3333, 0.6667, 0.3761], ["Ga", 0.3333, 0.1667, 0.3761], ["Ga", 0.5, 0.5, 0.3761], ["Ga", 0.6667, 0.8333, 0.3761], ["Ga", 0.5, 0.0, 0.3761], ["Ga", 0.6667, 0.3333, 0.3761], ["Ga", 0.8333, 0.6667, 0.3761], ["Ga", 0.8333, 0.1667, 0.3761], ["N", 0.1667, 0.6667, 0.3625], ["N", 0.3333, 1.0, 0.3625], ["N", 0.1667, 0.1667, 0.3625], ["N", 0.3333, 0.5, 0.3625], ["N", 0.5, 0.8333, 0.3625], ["N", 0.5, 0.3333, 0.3625], ["N", 0.6667, 0.6667, 0.3625], ["N", 0.8333, 1.0, 0.3625], ["N", 0.6667, 0.1667, 0.3625], ["N", 0.8333, 0.5, 0.3625], ["N", 0.0, 0.8333, 0.3625], ["N", 1.0, 0.3333, 0.3625], ["H", 0.3333, 1.0, 0.3408], ["H", 0.1667, 0.1667, 0.3408], ["H", 0.3333, 0.5, 0.3408], ["H", 0.5, 0.8333, 0.3408], ["H", 0.6667, 0.6667, 0.3408], ["H", 0.6667, 0.1667, 0.3408], ["H", 0.8333, 0.5, 0.3408], ["H", 0.0, 0.8333, 0.3408], ["H", 1.0, 0.3333, 0.3408], ["Ga", 0.9993, 0.4965, 0.0005], ["Ga", 0.1694, 0.8363, 0.9982], ["Ga", 0.9992, 0.9984, 0.0024], ["Ga", 0.1664, 0.332, 0.001], ["Ga", 0.3318, 0.6633, 0.0013], ["Ga", 0.3333, 0.1657, 0.9999], ["Ga", 0.5002, 0.5046, 0.9984], ["Ga", 0.6746, 0.8341, 0.0025], ["Ga", 0.4992, 0.992, 0.9984], ["Ga", 0.6666, 0.3295, 0.9999], ["Ga", 0.8309, 0.6612, 0.9974], ["Ga", 0.832, 0.1662, 0.0021], ["N", 0.1643, 0.6668, 0.0132], ["N", 0.3359, 0.9992, 0.013], ["N", 0.168, 0.166, 0.0146], ["N", 0.333, 0.4974, 0.0141], ["N", 0.5023, 0.8294, 0.0139], ["N", 0.5007, 0.3357, 0.012], ["N", 0.67, 0.6641, 0.0138], ["N", 0.8355, 0.0025, 0.0157], ["N", 0.6621, 0.1612, 0.0139], ["N", 0.8333, 0.4983, 0.0131], ["N", 0.9982, 0.8276, 0.0123], ["N", 1.0, 0.3328, 0.0145], ["Ga", 0.1662, 0.6671, 0.0549], ["Ga", 0.3339, 0.9997, 0.0547], ["Ga", 0.1673, 0.1669, 0.0556], ["Ga", 0.3339, 0.4997, 0.0553], ["Ga", 0.5004, 0.8335, 0.0553], ["Ga", 0.5001, 0.334, 0.0544], ["Ga", 0.6674, 0.6657, 0.0551], ["Ga", 0.8337, 0.0005, 0.0564], ["Ga", 0.6654, 0.1656, 0.0552], ["Ga", 0.8333, 0.5002, 0.0548], ["Ga", 0.9995, 0.8314, 0.0545], ["Ga", 0.0003, 0.3335, 0.0557], ["N", 0.0, 0.5, 0.0689], ["N", 0.1667, 0.8333, 0.0689], ["N", 0.0, 0.0, 0.0689], ["N", 0.1667, 0.3333, 0.0689], ["N", 0.3333, 0.6667, 0.0689], ["N", 0.3333, 0.1667, 0.0689], ["N", 0.5, 0.5, 0.0689], ["N", 0.6667, 0.8333, 0.0689], ["N", 0.5, 0.0, 0.0689], ["N", 0.6667, 0.3333, 0.0689], ["N", 0.8333, 0.6667, 0.0689], ["N", 0.8333, 0.1667, 0.0689], ["Ga", 0.0, 0.5, 0.1106], ["Ga", 0.1667, 0.8333, 0.1106], ["Ga", 0.0, 0.0, 0.1106], ["Ga", 0.1667, 0.3333, 0.1106], ["Ga", 0.3333, 0.6667, 0.1106], ["Ga", 0.3333, 0.1667, 0.1106], ["Ga", 0.5, 0.5, 0.1106], ["Ga", 0.6667, 0.8333, 0.1106], ["Ga", 0.5, 0.0, 0.1106], ["Ga", 0.6667, 0.3333, 0.1106], ["Ga", 0.8333, 0.6667, 0.1106], ["Ga", 0.8333, 0.1667, 0.1106], ["N", 0.1667, 0.6667, 0.1242], ["N", 0.3333, 1.0, 0.1242], ["N", 0.1667, 0.1667, 0.1242], ["N", 0.3333, 0.5, 0.1242], ["N", 0.5, 0.8333, 0.1242], ["N", 0.5, 0.3333, 0.1242], ["N", 0.6667, 0.6667, 0.1242], ["N", 0.8333, 1.0, 0.1242], ["N", 0.6667, 0.1667, 0.1242], ["N", 0.8333, 0.5, 0.1242], ["N", 0.0, 0.8333, 0.1242], ["N", 1.0, 0.3333, 0.1242], ["Ga", 0.1667, 0.6667, 0.1659], ["Ga", 0.3333, 1.0, 0.1659], ["Ga", 0.1667, 0.1667, 0.1659], ["Ga", 0.3333, 0.5, 0.1659], ["Ga", 0.5, 0.8333, 0.1659], ["Ga", 0.5, 0.3333, 0.1659], ["Ga", 0.6667, 0.6667, 0.1659], ["Ga", 0.8333, 1.0, 0.1659], ["Ga", 0.6667, 0.1667, 0.1659], ["Ga", 0.8333, 0.5, 0.1659], ["Ga", 0.0, 0.8333, 0.1659], ["Ga", 1.0, 0.3333, 0.1659], ["N", 0.0, 0.5, 0.1795], ["N", 0.1667, 0.8333, 0.1795], ["N", 0.0, 0.0, 0.1795], ["N", 0.1667, 0.3333, 0.1795], ["N", 0.3333, 0.6667, 0.1795], ["N", 0.3333, 0.1667, 0.1795], ["N", 0.5, 0.5, 0.1795], ["N", 0.6667, 0.8333, 0.1795], ["N", 0.5, 0.0, 0.1795], ["N", 0.6667, 0.3333, 0.1795], ["N", 0.8333, 0.6667, 0.1795], ["N", 0.8333, 0.1667, 0.1795], ["Ga", 0.0, 0.5, 0.2212], ["Ga", 0.1667, 0.8333, 0.2212], ["Ga", 0.0, 0.0, 0.2212], ["Ga", 0.1667, 0.3333, 0.2212], ["Ga", 0.3333, 0.6667, 0.2212], ["Ga", 0.3333, 0.1667, 0.2212], ["Ga", 0.5, 0.5, 0.2212], ["Ga", 0.6667, 0.8333, 0.2212], ["Ga", 0.5, 0.0, 0.2212], ["Ga", 0.6667, 0.3333, 0.2212], ["Ga", 0.8333, 0.6667, 0.2212], ["Ga", 0.8333, 0.1667, 0.2212], ["N", 0.1667, 0.6667, 0.2348], ["N", 0.3333, 1.0, 0.2348], ["N", 0.1667, 0.1667, 0.2348], ["N", 0.3333, 0.5, 0.2348], ["N", 0.5, 0.8333, 0.2348], ["N", 0.5, 0.3333, 0.2348], ["N", 0.6667, 0.6667, 0.2348], ["N", 0.8333, 1.0, 0.2348], ["N", 0.6667, 0.1667, 0.2348], ["N", 0.8333, 0.5, 0.2348], ["N", 0.0, 0.8333, 0.2348], ["N", 1.0, 0.3333, 0.2348], ["H", 0.3333, 1.0, 0.2565], ["H", 0.1667, 0.1667, 0.2565], ["H", 0.3333, 0.5, 0.2565], ["H", 0.5, 0.8333, 0.2565], ["H", 0.6667, 0.6667, 0.2565], ["H", 0.6667, 0.1667, 0.2565], ["H", 0.8333, 0.5, 0.2565], ["H", 0.0, 0.8333, 0.2565], ["H", 1.0, 0.3333, 0.2565], ["Ga", 0.3409, 0.8092, 0.8771], ["O", 0.814, 0.6539, 0.6384], ["O", 0.4756, 0.2781, 0.8616], ["O", 0.9941, 0.0073, 0.9637], ["Ga", 0.7406, 0.5925, 0.7158], ["Ga", 0.6448, 0.5752, 0.9357], ["Ga", 0.3475, 0.3257, 0.7652], ["O", 0.0687, 0.8946, 0.682], ["O", 0.6444, 0.586, 0.8394], ["Ga", 0.3391, 0.8677, 0.6538], ["O", 0.1248, 0.8239, 0.7404], ["O", 0.4319, 0.215, 0.754], ["O", 0.2695, 0.4686, 0.6829], ["O", 0.6982, 0.8271, 0.6389], ["O", 0.8185, 0.878, 0.7777], ["Y", 0.0201, 0.8127, 0.8937], ["O", 0.4019, 0.9518, 0.728], ["Ga", 0.9834, 0.704, 0.7646], ["Ga", 0.6518, 0.6441, 0.6538], ["Ga", 0.7534, 0.8886, 0.7419], ["O", 0.5016, 0.9702, 0.9593], ["O", 0.9999, 0.0572, 0.7364], ["O", 0.8806, 0.5567, 0.7008], ["O", 0.2913, 0.7263, 0.8422], ["O", 0.7121, 0.8482, 0.9638], ["O", 0.1164, 0.4469, 0.9069], ["O", 0.6072, 0.6682, 0.9069], ["O", 0.3061, 0.1529, 0.9609], ["O", 0.6786, 0.3167, 0.6359], ["Ga", 0.8244, 0.4666, 0.9393], ["O", 0.3398, 0.113, 0.8162], ["O", 0.9904, 0.7324, 0.8499], ["O", 0.4892, 0.4999, 0.6367], ["O", 0.7233, 0.1066, 0.8105], ["Y", 0.0841, 0.1356, 0.8819], ["O", 0.9193, 0.0566, 0.6855], ["O", 0.2706, 0.6466, 0.7373], ["O", 0.6758, 0.2031, 0.6908], ["O", 0.7004, 0.0262, 0.7459], ["O", 0.8103, 0.6207, 0.9567], ["Ga", 0.537, 0.3971, 0.83], ["O", 0.1766, 0.0042, 0.8605], ["O", 0.7487, 0.2983, 0.755], ["O", 0.0882, 0.8315, 0.7962], ["O", 0.8053, 0.7949, 0.7158], ["Ga", 0.3232, 0.3488, 0.655], ["O", 0.461, 0.9864, 0.8609], ["O", 0.1602, 0.2745, 0.8448], ["O", 0.1913, 0.1545, 0.7785], ["O", 0.843, 0.3202, 0.9162], ["Ga", 0.7705, 0.1637, 0.7736], ["O", 0.3583, 0.6875, 0.9037], ["O", 0.64, 0.3912, 0.7206], ["O", 0.0076, 0.5664, 0.7795], ["Ga", 0.1491, 0.1584, 0.9455], ["O", 0.8115, 0.1344, 0.6365], ["O", 0.9619, 0.2173, 0.7791], ["O", 0.3249, 0.6633, 0.9627], ["O", 0.5989, 0.587, 0.6907], ["O", 0.5093, 0.5544, 0.9604], ["Ga", 0.2207, 0.1936, 0.8184], ["O", 0.5168, 0.9955, 0.6365], ["Y", 0.2902, 0.9978, 0.7732], ["Y", 0.9548, 0.2518, 0.8287], ["O", 0.2627, 0.2145, 0.6853], ["Y", 0.5207, 0.7676, 0.9393], ["Ga", 0.9728, 0.9417, 0.7056], ["Ga", 0.7693, 0.9675, 0.8816], ["O", 0.6851, 0.3193, 0.9613], ["Ga", 0.6689, 0.1655, 0.6523], ["O", 0.3173, 0.1935, 0.634], ["O", 0.6418, 0.4337, 0.9145], ["O", 0.1849, 0.3693, 0.635], ["Ga", 0.5051, 0.8965, 0.7504], ["Y", 0.4682, 0.1677, 0.7067], ["O", 0.6252, 0.8402, 0.8593], ["Ga", 0.2969, 0.4903, 0.8948], ["Y", 0.1003, 0.4557, 0.7602], ["O", 0.8985, 0.9096, 0.8854], ["O", 0.1637, 0.4768, 0.8073], ["O", 0.3108, 0.3336, 0.9057], ["Y", 0.6515, 0.646, 0.7898], ["O", 0.4893, 0.688, 0.8066], ["O", 0.2194, 0.7252, 0.6815], ["O", 0.4445, 0.1333, 0.913], ["Ga", 0.2048, 0.5385, 0.654], ["Ga", 0.3701, 0.083, 0.8537], ["O", 0.3918, 0.5371, 0.8606], ["O", 0.1501, 0.0328, 0.9166], ["Ga", 0.9965, 0.3156, 0.9408], ["Ga", 0.6287, 0.3734, 0.761], ["Ga", 0.8066, 0.3603, 0.7139], ["O", 0.7953, 0.6169, 0.756], ["O", 0.0404, 0.5271, 0.6389], ["Ga", 0.2018, 0.042, 0.6587], ["O", 0.0151, 0.0339, 0.818], ["Ga", 0.9892, 0.0576, 0.7771], ["Ga", 0.4648, 0.3051, 0.902], ["O", 0.6979, 0.9779, 0.9169], ["O", 0.9757, 0.3618, 0.7188], ["Y", 0.6364, 0.1423, 0.932], ["O", 0.1503, 0.3192, 0.9617], ["O", 0.995, 0.1597, 0.9224], ["O", 0.2394, 0.3733, 0.7415], ["O", 0.8866, 0.14, 0.8673], ["Ga", 0.858, 0.002, 0.6497], ["O", 0.1794, 0.8571, 0.6347], ["O", 0.3412, 0.7011, 0.636], ["O", 0.9573, 0.4353, 0.8506], ["Ga", 0.2853, 0.0041, 0.9344], ["Ga", 0.957, 0.4413, 0.8884], ["Y", 0.1739, 0.6625, 0.9349], ["O", 0.4346, 0.9214, 0.7838], ["Ga", 0.5859, 0.6607, 0.8673], ["Ga", 0.3362, 0.533, 0.8224], ["O", 0.9586, 0.5902, 0.9094], ["Ga", 0.2381, 0.776, 0.7194], ["O", 0.5584, 0.7657, 0.7423], ["O", 0.2359, 0.842, 0.9037], ["Y", 0.0817, 0.6249, 0.8236], ["Y", 0.5319, 0.9002, 0.8229], ["Y", 0.0882, 0.2553, 0.7054], ["O", 0.834, 0.1652, 0.9623], ["Y", 0.9991, 0.6784, 0.6639], ["Ga", 0.0475, 0.8939, 0.8301], ["O", 0.512, 0.4946, 0.7558], ["O", 0.9932, 0.4788, 0.9599], ["O", 0.6453, 0.4262, 0.7985], ["O", 0.3525, 0.0218, 0.6741], ["O", 0.0201, 0.0169, 0.6348], ["O", 0.3773, 0.3843, 0.8081], ["Ga", 0.8443, 0.0125, 0.9455], ["O", 0.1837, 0.8444, 0.9585], ["Y", 0.417, 0.5681, 0.7209]]}, "structure_after_r2scan": {"lattice_angstrom": [[9.567, 5.524, 0.0], [-9.567, 5.524, 0.0], [0.0, 0.0, 46.974]], "sites_fractional": [["Ga", 0.0041, 0.503, 0.5992], ["Ga", 0.1682, 0.8366, 0.5958], ["Ga", 0.0069, 0.0038, 0.596], ["Ga", 0.1664, 0.336, 0.596], ["Ga", 0.337, 0.6732, 0.5969], ["Ga", 0.3352, 0.1716, 0.5963], ["Ga", 0.4957, 0.4977, 0.5966], ["Ga", 0.6685, 0.8327, 0.5982], ["Ga", 0.5038, 0.0025, 0.597], ["Ga", 0.6689, 0.3342, 0.5982], ["Ga", 0.8307, 0.6658, 0.5983], ["Ga", 0.8325, 0.166, 0.5965], ["N", 0.1682, 0.669, 0.5834], ["N", 0.3371, 0.0043, 0.5836], ["N", 0.1686, 0.1714, 0.5821], ["N", 0.334, 0.5048, 0.5831], ["N", 0.5054, 0.8364, 0.5838], ["N", 0.5036, 0.3363, 0.5835], ["N", 0.6649, 0.6655, 0.5842], ["N", 0.8346, 0.9991, 0.5839], ["N", 0.6679, 0.1673, 0.583], ["N", 0.8373, 0.5028, 0.5848], ["N", 0.9981, 0.8318, 0.5837], ["N", 0.998, 0.3348, 0.5842], ["Ga", 0.1665, 0.6664, 0.5421], ["Ga", 0.3342, 0.0009, 0.542], ["Ga", 0.1669, 0.1675, 0.5414], ["Ga", 0.3337, 0.501, 0.5418], ["Ga", 0.501, 0.8337, 0.5422], ["Ga", 0.5009, 0.3338, 0.5421], ["Ga", 0.6666, 0.6666, 0.5424], ["Ga", 0.8332, 0.9997, 0.5422], ["Ga", 0.6666, 0.1669, 0.5419], ["Ga", 0.8343, 0.5004, 0.5429], ["Ga", 0.9992, 0.8325, 0.5421], ["Ga", 0.9996, 0.334, 0.5423], ["N", 0.0, 0.5, 0.5284], ["N", 0.1667, 0.8333, 0.5284], ["N", 0.0, 0.0, 0.5284], ["N", 0.1667, 0.3333, 0.5284], ["N", 0.3333, 0.6667, 0.5284], ["N", 0.3333, 0.1667, 0.5284], ["N", 0.5, 0.5, 0.5284], ["N", 0.6667, 0.8333, 0.5284], ["N", 0.5, 0.0, 0.5284], ["N", 0.6667, 0.3333, 0.5284], ["N", 0.8333, 0.6667, 0.5284], ["N", 0.8333, 0.1667, 0.5284], ["Ga", 0.0, 0.5, 0.4867], ["Ga", 0.1667, 0.8333, 0.4867], ["Ga", 0.0, 0.0, 0.4867], ["Ga", 0.1667, 0.3333, 0.4867], ["Ga", 0.3333, 0.6667, 0.4867], ["Ga", 0.3333, 0.1667, 0.4867], ["Ga", 0.5, 0.5, 0.4867], ["Ga", 0.6667, 0.8333, 0.4867], ["Ga", 0.5, 0.0, 0.4867], ["Ga", 0.6667, 0.3333, 0.4867], ["Ga", 0.8333, 0.6667, 0.4867], ["Ga", 0.8333, 0.1667, 0.4867], ["N", 0.1667, 0.6667, 0.4731], ["N", 0.3333, 1.0, 0.4731], ["N", 0.1667, 0.1667, 0.4731], ["N", 0.3333, 0.5, 0.4731], ["N", 0.5, 0.8333, 0.4731], ["N", 0.5, 0.3333, 0.4731], ["N", 0.6667, 0.6667, 0.4731], ["N", 0.8333, 1.0, 0.4731], ["N", 0.6667, 0.1667, 0.4731], ["N", 0.8333, 0.5, 0.4731], ["N", 0.0, 0.8333, 0.4731], ["N", 1.0, 0.3333, 0.4731], ["Ga", 0.1667, 0.6667, 0.4314], ["Ga", 0.3333, 1.0, 0.4314], ["Ga", 0.1667, 0.1667, 0.4314], ["Ga", 0.3333, 0.5, 0.4314], ["Ga", 0.5, 0.8333, 0.4314], ["Ga", 0.5, 0.3333, 0.4314], ["Ga", 0.6667, 0.6667, 0.4314], ["Ga", 0.8333, 1.0, 0.4314], ["Ga", 0.6667, 0.1667, 0.4314], ["Ga", 0.8333, 0.5, 0.4314], ["Ga", 0.0, 0.8333, 0.4314], ["Ga", 1.0, 0.3333, 0.4314], ["N", 0.0, 0.5, 0.4178], ["N", 0.1667, 0.8333, 0.4178], ["N", 0.0, 0.0, 0.4178], ["N", 0.1667, 0.3333, 0.4178], ["N", 0.3333, 0.6667, 0.4178], ["N", 0.3333, 0.1667, 0.4178], ["N", 0.5, 0.5, 0.4178], ["N", 0.6667, 0.8333, 0.4178], ["N", 0.5, 0.0, 0.4178], ["N", 0.6667, 0.3333, 0.4178], ["N", 0.8333, 0.6667, 0.4178], ["N", 0.8333, 0.1667, 0.4178], ["Ga", 0.0, 0.5, 0.3761], ["Ga", 0.1667, 0.8333, 0.3761], ["Ga", 0.0, 0.0, 0.3761], ["Ga", 0.1667, 0.3333, 0.3761], ["Ga", 0.3333, 0.6667, 0.3761], ["Ga", 0.3333, 0.1667, 0.3761], ["Ga", 0.5, 0.5, 0.3761], ["Ga", 0.6667, 0.8333, 0.3761], ["Ga", 0.5, 0.0, 0.3761], ["Ga", 0.6667, 0.3333, 0.3761], ["Ga", 0.8333, 0.6667, 0.3761], ["Ga", 0.8333, 0.1667, 0.3761], ["N", 0.1667, 0.6667, 0.3625], ["N", 0.3333, 1.0, 0.3625], ["N", 0.1667, 0.1667, 0.3625], ["N", 0.3333, 0.5, 0.3625], ["N", 0.5, 0.8333, 0.3625], ["N", 0.5, 0.3333, 0.3625], ["N", 0.6667, 0.6667, 0.3625], ["N", 0.8333, 1.0, 0.3625], ["N", 0.6667, 0.1667, 0.3625], ["N", 0.8333, 0.5, 0.3625], ["N", 0.0, 0.8333, 0.3625], ["N", 1.0, 0.3333, 0.3625], ["H", 0.3333, 1.0, 0.3408], ["H", 0.1667, 0.1667, 0.3408], ["H", 0.3333, 0.5, 0.3408], ["H", 0.5, 0.8333, 0.3408], ["H", 0.6667, 0.6667, 0.3408], ["H", 0.6667, 0.1667, 0.3408], ["H", 0.8333, 0.5, 0.3408], ["H", 0.0, 0.8333, 0.3408], ["H", 1.0, 0.3333, 0.3408], ["Ga", 0.9978, 0.4965, 0.0007], ["Ga", 0.1679, 0.8364, 0.9984], ["Ga", 0.9975, 0.9983, 0.0023], ["Ga", 0.1647, 0.3319, 0.001], ["Ga", 0.3303, 0.6633, 0.0012], ["Ga", 0.3313, 0.1655, 1.0], ["Ga", 0.4987, 0.5047, 0.9985], ["Ga", 0.6731, 0.834, 0.0024], ["Ga", 0.4979, 0.9924, 0.9985], ["Ga", 0.6652, 0.3293, 0.0], ["Ga", 0.8285, 0.6606, 0.9975], ["Ga", 0.8306, 0.166, 0.0021], ["N", 0.1632, 0.6669, 0.0132], ["N", 0.3346, 0.9995, 0.013], ["N", 0.1663, 0.1659, 0.0146], ["N", 0.3315, 0.4973, 0.014], ["N", 0.5009, 0.8294, 0.0138], ["N", 0.4992, 0.3355, 0.012], ["N", 0.6687, 0.6643, 0.0138], ["N", 0.834, 0.0024, 0.0157], ["N", 0.6613, 0.1614, 0.014], ["N", 0.832, 0.4983, 0.0132], ["N", 0.9964, 0.8275, 0.0123], ["N", 0.9986, 0.3328, 0.0144], ["Ga", 0.166, 0.6671, 0.0549], ["Ga", 0.3338, 0.9999, 0.0547], ["Ga", 0.167, 0.167, 0.0556], ["Ga", 0.3336, 0.4996, 0.0553], ["Ga", 0.5003, 0.8335, 0.0552], ["Ga", 0.4998, 0.334, 0.0544], ["Ga", 0.6673, 0.6658, 0.0551], ["Ga", 0.8335, 0.0005, 0.0563], ["Ga", 0.6652, 0.1655, 0.0552], ["Ga", 0.8332, 0.5003, 0.0548], ["Ga", 0.9992, 0.8314, 0.0545], ["Ga", 0.0001, 0.3335, 0.0557], ["N", 0.0, 0.5, 0.0689], ["N", 0.1667, 0.8333, 0.0689], ["N", 0.0, 0.0, 0.0689], ["N", 0.1667, 0.3333, 0.0689], ["N", 0.3333, 0.6667, 0.0689], ["N", 0.3333, 0.1667, 0.0689], ["N", 0.5, 0.5, 0.0689], ["N", 0.6667, 0.8333, 0.0689], ["N", 0.5, 0.0, 0.0689], ["N", 0.6667, 0.3333, 0.0689], ["N", 0.8333, 0.6667, 0.0689], ["N", 0.8333, 0.1667, 0.0689], ["Ga", 0.0, 0.5, 0.1106], ["Ga", 0.1667, 0.8333, 0.1106], ["Ga", 0.0, 0.0, 0.1106], ["Ga", 0.1667, 0.3333, 0.1106], ["Ga", 0.3333, 0.6667, 0.1106], ["Ga", 0.3333, 0.1667, 0.1106], ["Ga", 0.5, 0.5, 0.1106], ["Ga", 0.6667, 0.8333, 0.1106], ["Ga", 0.5, 0.0, 0.1106], ["Ga", 0.6667, 0.3333, 0.1106], ["Ga", 0.8333, 0.6667, 0.1106], ["Ga", 0.8333, 0.1667, 0.1106], ["N", 0.1667, 0.6667, 0.1242], ["N", 0.3333, 1.0, 0.1242], ["N", 0.1667, 0.1667, 0.1242], ["N", 0.3333, 0.5, 0.1242], ["N", 0.5, 0.8333, 0.1242], ["N", 0.5, 0.3333, 0.1242], ["N", 0.6667, 0.6667, 0.1242], ["N", 0.8333, 1.0, 0.1242], ["N", 0.6667, 0.1667, 0.1242], ["N", 0.8333, 0.5, 0.1242], ["N", 0.0, 0.8333, 0.1242], ["N", 1.0, 0.3333, 0.1242], ["Ga", 0.1667, 0.6667, 0.1659], ["Ga", 0.3333, 1.0, 0.1659], ["Ga", 0.1667, 0.1667, 0.1659], ["Ga", 0.3333, 0.5, 0.1659], ["Ga", 0.5, 0.8333, 0.1659], ["Ga", 0.5, 0.3333, 0.1659], ["Ga", 0.6667, 0.6667, 0.1659], ["Ga", 0.8333, 1.0, 0.1659], ["Ga", 0.6667, 0.1667, 0.1659], ["Ga", 0.8333, 0.5, 0.1659], ["Ga", 0.0, 0.8333, 0.1659], ["Ga", 1.0, 0.3333, 0.1659], ["N", 0.0, 0.5, 0.1795], ["N", 0.1667, 0.8333, 0.1795], ["N", 0.0, 0.0, 0.1795], ["N", 0.1667, 0.3333, 0.1795], ["N", 0.3333, 0.6667, 0.1795], ["N", 0.3333, 0.1667, 0.1795], ["N", 0.5, 0.5, 0.1795], ["N", 0.6667, 0.8333, 0.1795], ["N", 0.5, 0.0, 0.1795], ["N", 0.6667, 0.3333, 0.1795], ["N", 0.8333, 0.6667, 0.1795], ["N", 0.8333, 0.1667, 0.1795], ["Ga", 0.0, 0.5, 0.2212], ["Ga", 0.1667, 0.8333, 0.2212], ["Ga", 0.0, 0.0, 0.2212], ["Ga", 0.1667, 0.3333, 0.2212], ["Ga", 0.3333, 0.6667, 0.2212], ["Ga", 0.3333, 0.1667, 0.2212], ["Ga", 0.5, 0.5, 0.2212], ["Ga", 0.6667, 0.8333, 0.2212], ["Ga", 0.5, 0.0, 0.2212], ["Ga", 0.6667, 0.3333, 0.2212], ["Ga", 0.8333, 0.6667, 0.2212], ["Ga", 0.8333, 0.1667, 0.2212], ["N", 0.1667, 0.6667, 0.2348], ["N", 0.3333, 1.0, 0.2348], ["N", 0.1667, 0.1667, 0.2348], ["N", 0.3333, 0.5, 0.2348], ["N", 0.5, 0.8333, 0.2348], ["N", 0.5, 0.3333, 0.2348], ["N", 0.6667, 0.6667, 0.2348], ["N", 0.8333, 1.0, 0.2348], ["N", 0.6667, 0.1667, 0.2348], ["N", 0.8333, 0.5, 0.2348], ["N", 0.0, 0.8333, 0.2348], ["N", 1.0, 0.3333, 0.2348], ["H", 0.3333, 1.0, 0.2565], ["H", 0.1667, 0.1667, 0.2565], ["H", 0.3333, 0.5, 0.2565], ["H", 0.5, 0.8333, 0.2565], ["H", 0.6667, 0.6667, 0.2565], ["H", 0.6667, 0.1667, 0.2565], ["H", 0.8333, 0.5, 0.2565], ["H", 0.0, 0.8333, 0.2565], ["H", 1.0, 0.3333, 0.2565], ["Ga", 0.3337, 0.8076, 0.8774], ["O", 0.8099, 0.6525, 0.6384], ["O", 0.4663, 0.2735, 0.8614], ["O", 0.9901, 0.009, 0.9637], ["Ga", 0.7347, 0.5875, 0.7154], ["Ga", 0.6384, 0.5713, 0.9355], ["Ga", 0.3371, 0.3132, 0.7643], ["O", 0.0617, 0.8921, 0.6821], ["O", 0.6341, 0.5799, 0.839], ["Ga", 0.3344, 0.8679, 0.6542], ["O", 0.1182, 0.8152, 0.7405], ["O", 0.4234, 0.2034, 0.7537], ["O", 0.2628, 0.467, 0.6831], ["O", 0.6939, 0.8246, 0.6388], ["O", 0.8115, 0.87, 0.7782], ["Y", 0.0146, 0.8108, 0.8937], ["O", 0.3981, 0.9374, 0.7284], ["Ga", 0.9741, 0.6963, 0.7645], ["Ga", 0.6468, 0.641, 0.6536], ["Ga", 0.7483, 0.883, 0.7423], ["O", 0.4992, 0.9715, 0.9594], ["O", 0.983, 0.0492, 0.7366], ["O", 0.8767, 0.5551, 0.7006], ["O", 0.2809, 0.7262, 0.8427], ["O", 0.7078, 0.8485, 0.9637], ["O", 0.1115, 0.4459, 0.9073], ["O", 0.5972, 0.6618, 0.9066], ["O", 0.3001, 0.1508, 0.9611], ["O", 0.6759, 0.3168, 0.6361], ["Ga", 0.8209, 0.4656, 0.9395], ["O", 0.3298, 0.1034, 0.8162], ["O", 0.9839, 0.7286, 0.8502], ["O", 0.4841, 0.4978, 0.6367], ["O", 0.7128, 0.1001, 0.8105], ["Y", 0.0773, 0.1323, 0.8815], ["O", 0.9069, 0.0505, 0.6857], ["O", 0.2714, 0.6444, 0.7381], ["O", 0.6805, 0.1987, 0.6905], ["O", 0.6832, 0.0101, 0.7471], ["O", 0.8035, 0.6174, 0.9568], ["Ga", 0.5299, 0.3913, 0.8296], ["O", 0.1681, 0.9998, 0.8606], ["O", 0.7346, 0.286, 0.7541], ["O", 0.0776, 0.8243, 0.7961], ["O", 0.7993, 0.7888, 0.7161], ["Ga", 0.3147, 0.3459, 0.6547], ["O", 0.4552, 0.9844, 0.8613], ["O", 0.153, 0.2699, 0.8442], ["O", 0.1815, 0.1454, 0.7782], ["O", 0.8388, 0.3198, 0.9163], ["Ga", 0.7584, 0.154, 0.7734], ["O", 0.3518, 0.686, 0.9038], ["O", 0.6345, 0.3853, 0.7198], ["O", 0.9991, 0.5587, 0.7793], ["Ga", 0.1449, 0.1584, 0.9452], ["O", 0.8086, 0.1332, 0.6361], ["O", 0.9515, 0.2107, 0.7791], ["O", 0.3221, 0.6638, 0.9627], ["O", 0.5931, 0.5838, 0.6905], ["O", 0.5064, 0.5545, 0.9606], ["Ga", 0.2127, 0.1865, 0.8181], ["O", 0.5119, 0.9967, 0.6369], ["Y", 0.2816, 0.9877, 0.7734], ["Y", 0.9448, 0.2467, 0.8286], ["O", 0.239, 0.2077, 0.684], ["Y", 0.5169, 0.7663, 0.9392], ["Ga", 0.9638, 0.9376, 0.7053], ["Ga", 0.762, 0.9634, 0.8815], ["O", 0.682, 0.3181, 0.9615], ["Ga", 0.6678, 0.1654, 0.6519], ["O", 0.3151, 0.1922, 0.6343], ["O", 0.6358, 0.43, 0.9144], ["O", 0.1811, 0.371, 0.6345], ["Ga", 0.4879, 0.8697, 0.7522], ["Y", 0.477, 0.1517, 0.7088], ["O", 0.6184, 0.8359, 0.8594], ["Ga", 0.2911, 0.4888, 0.8951], ["Y", 0.0954, 0.4506, 0.7606], ["O", 0.891, 0.9064, 0.8865], ["O", 0.1557, 0.4717, 0.8074], ["O", 0.3049, 0.3319, 0.9058], ["Y", 0.6382, 0.6392, 0.7889], ["O", 0.478, 0.6808, 0.807], ["O", 0.2137, 0.7209, 0.6814], ["O", 0.4393, 0.1322, 0.9133], ["Ga", 0.2009, 0.5398, 0.6543], ["Ga", 0.3617, 0.0782, 0.8539], ["O", 0.3826, 0.5342, 0.8607], ["O", 0.1449, 0.0318, 0.9166], ["Ga", 0.9924, 0.3149, 0.9407], ["Ga", 0.6209, 0.3693, 0.7606], ["Ga", 0.8032, 0.3595, 0.7139], ["O", 0.7858, 0.6074, 0.7558], ["O", 0.0364, 0.5271, 0.6388], ["Ga", 0.198, 0.0434, 0.6597], ["O", 0.0072, 0.0286, 0.8183], ["Ga", 0.9796, 0.0507, 0.7775], ["Ga", 0.4583, 0.3024, 0.9017], ["O", 0.6918, 0.9769, 0.9168], ["O", 0.9722, 0.3637, 0.7193], ["Y", 0.6319, 0.1419, 0.9319], ["O", 0.1464, 0.3189, 0.9617], ["O", 0.9906, 0.1593, 0.9222], ["O", 0.2307, 0.3649, 0.7412], ["O", 0.8798, 0.1353, 0.8671], ["Ga", 0.8527, 0.9995, 0.6495], ["O", 0.1767, 0.857, 0.6349], ["O", 0.3383, 0.7016, 0.6362], ["O", 0.9549, 0.4326, 0.8509], ["Ga", 0.2798, 0.0031, 0.9345], ["Ga", 0.9526, 0.4408, 0.8885], ["Y", 0.1699, 0.6622, 0.9351], ["O", 0.4185, 0.9049, 0.7846], ["Ga", 0.5774, 0.6558, 0.8669], ["Ga", 0.3267, 0.5221, 0.8224], ["O", 0.9547, 0.5901, 0.9095], ["Ga", 0.231, 0.7676, 0.7195], ["O", 0.5545, 0.7481, 0.7449], ["O", 0.2304, 0.8414, 0.9041], ["Y", 0.074, 0.6204, 0.8235], ["Y", 0.5223, 0.8944, 0.8235], ["Y", 0.0765, 0.2503, 0.7053], ["O", 0.8309, 0.165, 0.9623], ["Y", 0.9941, 0.6773, 0.6638], ["Ga", 0.0396, 0.8884, 0.8299], ["O", 0.5032, 0.48, 0.7553], ["O", 0.99, 0.4789, 0.9601], ["O", 0.6375, 0.4187, 0.7983], ["O", 0.3473, 0.0209, 0.6754], ["O", 0.0155, 0.0164, 0.6349], ["O", 0.3693, 0.3768, 0.8077], ["Ga", 0.8398, 0.0122, 0.9451], ["O", 0.18, 0.8436, 0.9588], ["Y", 0.411, 0.5583, 0.7206]]}, "definitions": "The barrier for holes is the channel's valence edge less the insulator's, and that for electrons is the insulator's conduction edge less the channel's. By our own rule, the glass's valence edge passes over one filled level for every 20 anions, which in oxides usually puts it 0.2 to 0.7 eV under the highest, and with nitrogen can put it further. Its conduction edge passes over up to as many empty levels that are spread over fewer than ten atoms.", "run_times": ["r²SCAN and HSE06 on the channel's crystal (4 atoms): 11 s on 16 vCPUs (Intel Xeon).", "melt, quench and vibrations of the glass with PET-MAD, 6 runs (115 atoms): 2,493 to 2,581 s each on 4 vCPUs (AMD EPYC).", "r²SCAN relaxation of the glass in the DFT code, 6 runs (115 atoms): 159 to 598 s each on 16 vCPUs (AMD EPYC, Intel Xeon).", "levels of the glass in the DFT code, once with HSE06 and twice with dielectric-dependent PBE0, 6 runs (115 atoms): 374 to 650 s each on 16 vCPUs (AMD EPYC).", "melt and quench of the insulator on the channel with PET-MAD, 10 runs (302 atoms): 751 to 1,780 s each on 16 vCPUs (AMD EPYC, Intel Xeon).", "r²SCAN relaxation of the stack in the DFT code, 10 runs (392 atoms): 358 to 1,134 s each on 16 vCPUs (AMD EPYC, Intel Xeon)."]}